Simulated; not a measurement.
{"formula": "Na5Dy4Si4O16F", "space_group": "I-4", "property": "infrared spectrum", "method": {"name": "r²SCAN, from the harmonic vibrations at Γ and the Born charges", "program": "our DFT code", "known_error": "In our tests of r²SCAN on 200 measured infrared and Raman lines of 41 crystals, half of the frequencies were within 1.6% and nine in ten within 7%, soft ones worst, but no intensity was compared with a measurement; none of those tests used our PAW files with 4f in the core."}, "notes": ["By symmetry, the optical modes are 21A, seen in Raman spectra alone; and 22B + 22E, seen in both Raman and infrared spectra.", "Only a few kinds of bond are examined in naming a mode's motion, so it may also stretch others.", "The lines are at their harmonic, transverse frequencies. Stability away from Γ wasn't calculated. Intensities are areas, averaged over directions and for a mole of the formula as it's written. A relative one has the largest as 100, and is null where symmetry forbids the line. Brackets give the direction of the field that is absorbed. Only the main shares of the kinetic energy are given.", "The remaining notes are on the crystal's structure and ground state.", "Dy is calculated as trivalent, with its 4f electrons held in the core, so their moment and levels are left out. Its PAW file is pslibrary's, regenerated with an added f projector that was set by agreement with VASP.", "The gap in r²SCAN is usually too narrow, but the 4f levels that are left out, above all Pr's and Tb's, can really lie inside a wide gap, and make the real one narrower still."], "structure": {"cell": {"a": 11.538, "c": 5.396}, "sites": [["Na", "2a", 0, 0, 0], ["Na", "8g", 0.0891, 0.3946, 0.4897], ["Dy", "8g", 0.1155, 0.8179, 0.4759], ["Si", "8g", 0.1039, 0.247, 0.9888], ["O", "8g", 0.0336, 0.2071, 0.7414], ["O", "8g", 0.0488, 0.1853, 0.2322], ["O", "8g", 0.1097, 0.3873, 0.0179], ["O", "8g", 0.2034, 0.7636, 0.0676], ["F", "2b", 0, 0, 0.5]], "relaxed_in": "r²SCAN", "starting_structure": "a calculated one from the Materials Project"}, "values": {"infrared_active_lines": 44, "strongest_line_cm-1": 933, "its_intensity_km_per_mol": 3418, "total_intensity_km_per_mol": 17472, "highest_polar_longitudinal_frequency_cm-1": 1039, "lines": [{"frequency_cm-1": 85, "symmetry": "B (∥ c)", "relative_intensity": 0, "raman_active": true, "kinetic_energy": "Na 59%, Dy 26%"}, {"frequency_cm-1": 87, "symmetry": "E (⊥ c)", "relative_intensity": 0, "raman_active": true, "kinetic_energy": "Dy 71%, O 23%"}, {"frequency_cm-1": 100, "symmetry": "B (∥ c)", "relative_intensity": 9, "raman_active": true, "kinetic_energy": "Na 78%"}, {"frequency_cm-1": 103, "symmetry": "A", "relative_intensity": null, "raman_active": true, "kinetic_energy": "Dy 64%, O 31%"}, {"frequency_cm-1": 110, "symmetry": "A", "relative_intensity": null, "raman_active": true, "kinetic_energy": "Dy 83%"}, {"frequency_cm-1": 112, "symmetry": "E (⊥ c)", "relative_intensity": 0, "raman_active": true, "kinetic_energy": "Na 90%"}, {"frequency_cm-1": 114, "symmetry": "B (∥ c)", "relative_intensity": 2, "raman_active": true, "kinetic_energy": "Na 44%, Dy 44%"}, {"frequency_cm-1": 125, "symmetry": "A", "relative_intensity": null, "raman_active": true, "kinetic_energy": "O 50%, Dy 28%, Na 20%"}, {"frequency_cm-1": 130, "symmetry": "E (⊥ c)", "relative_intensity": 0, "raman_active": true, "kinetic_energy": "Dy 48%, Na 34%"}, {"frequency_cm-1": 145, "symmetry": "B (∥ c)", "relative_intensity": 0, "raman_active": true, "kinetic_energy": "O 54%, F 20%"}, {"frequency_cm-1": 153, "symmetry": "A", "relative_intensity": null, "raman_active": true, "kinetic_energy": "Na 68%, O 27%"}, {"frequency_cm-1": 155, "symmetry": "E (⊥ c)", "relative_intensity": 3, "raman_active": true, "kinetic_energy": "Na 45%, O 29%, Dy 22%"}, {"frequency_cm-1": 156, "symmetry": "B (∥ c)", "relative_intensity": 0, "raman_active": true, "kinetic_energy": "Dy 41%, Na 33%, O 17%"}, {"frequency_cm-1": 158, "symmetry": "A", "relative_intensity": null, "raman_active": true, "kinetic_energy": "Dy 75%"}, {"frequency_cm-1": 172, "symmetry": "E (⊥ c)", "relative_intensity": 19, "raman_active": true, "kinetic_energy": "Na 54%, O 20%"}, {"frequency_cm-1": 177, "symmetry": "B (∥ c)", "relative_intensity": 3, "raman_active": true, "kinetic_energy": "O 50%, Na 32%"}, {"frequency_cm-1": 177, "symmetry": "E (⊥ c)", "relative_intensity": 0, "raman_active": true, "kinetic_energy": "O 50%, Na 33%"}, {"frequency_cm-1": 178, "symmetry": "A", "relative_intensity": null, "raman_active": true, "kinetic_energy": "Na 83%"}, {"frequency_cm-1": 182, "symmetry": "A", "relative_intensity": null, "raman_active": true, "kinetic_energy": "O 82%", "motion": "shifts SiO₄ groups"}, {"frequency_cm-1": 195, "symmetry": "B (∥ c)", "relative_intensity": 31, "raman_active": true, "kinetic_energy": "O 65%, Dy 23%", "motion": "stretches Dy–O"}, {"frequency_cm-1": 200, "symmetry": "E (⊥ c)", "relative_intensity": 5, "raman_active": true, "kinetic_energy": "Na 49%, Dy 22%, O 20%"}, {"frequency_cm-1": 212, "symmetry": "E (⊥ c)", "relative_intensity": 12, "raman_active": true, "kinetic_energy": "O 44%, Na 25%, Dy 16%"}, {"frequency_cm-1": 219, "symmetry": "A", "relative_intensity": null, "raman_active": true, "kinetic_energy": "O 45%, Na 29%, Si 20%", "motion": "shifts SiO₄ groups"}, {"frequency_cm-1": 223, "symmetry": "B (∥ c)", "relative_intensity": 3, "raman_active": true, "kinetic_energy": "Na 36%, O 33%, Dy 26%"}, {"frequency_cm-1": 228, "symmetry": "B (∥ c)", "relative_intensity": 2, "raman_active": true, "kinetic_energy": "Na 47%, O 27%, Dy 17%"}, {"frequency_cm-1": 230, "symmetry": "E (⊥ c)", "relative_intensity": 32, "raman_active": true, "kinetic_energy": "O 55%, Na 19%"}, {"frequency_cm-1": 236, "symmetry": "E (⊥ c)", "relative_intensity": 4, "raman_active": true, "kinetic_energy": "O 48%, Na 33%"}, {"frequency_cm-1": 238, "symmetry": "B (∥ c)", "relative_intensity": 2, "raman_active": true, "kinetic_energy": "O 41%, Na 33%"}, {"frequency_cm-1": 241, "symmetry": "A", "relative_intensity": null, "raman_active": true, "kinetic_energy": "O 51%, Na 39%"}, {"frequency_cm-1": 251, "symmetry": "A", "relative_intensity": null, "raman_active": true, "kinetic_energy": "O 67%, Si 20%", "motion": "stretches Dy–O"}, {"frequency_cm-1": 269, "symmetry": "A", "relative_intensity": null, "raman_active": true, "kinetic_energy": "O 59%, Na 22%, Si 17%", "motion": "shifts SiO₄ groups"}, {"frequency_cm-1": 270, "symmetry": "B (∥ c)", "relative_intensity": 7, "raman_active": true, "kinetic_energy": "F 51%, O 37%"}, {"frequency_cm-1": 277, "symmetry": "E (⊥ c)", "relative_intensity": 33, "raman_active": true, "kinetic_energy": "O 72%", "motion": "stretches Dy–O"}, {"frequency_cm-1": 277, "symmetry": "B (∥ c)", "relative_intensity": 2, "raman_active": true, "kinetic_energy": "O 85%", "motion": "turns SiO₄ groups"}, {"frequency_cm-1": 307, "symmetry": "E (⊥ c)", "relative_intensity": 3, "raman_active": true, "kinetic_energy": "O 88%", "motion": "turns SiO₄ groups"}, {"frequency_cm-1": 308, "symmetry": "A", "relative_intensity": null, "raman_active": true, "kinetic_energy": "O 80%", "motion": "turns SiO₄ groups"}, {"frequency_cm-1": 320, "symmetry": "B (∥ c)", "relative_intensity": 0, "raman_active": true, "kinetic_energy": "O 67%, Si 29%", "motion": "shifts SiO₄ groups"}, {"frequency_cm-1": 321, "symmetry": "E (⊥ c)", "relative_intensity": 1, "raman_active": true, "kinetic_energy": "F 61%, O 28%"}, {"frequency_cm-1": 382, "symmetry": "B (∥ c)", "relative_intensity": 0, "raman_active": true, "kinetic_energy": "O 93%", "motion": "bends SiO₄ groups"}, {"frequency_cm-1": 387, "symmetry": "A", "relative_intensity": null, "raman_active": true, "kinetic_energy": "O 97%", "motion": "bends SiO₄ groups"}, {"frequency_cm-1": 393, "symmetry": "E (⊥ c)", "relative_intensity": 0, "raman_active": true, "kinetic_energy": "O 95%", "motion": "bends SiO₄ groups"}, {"frequency_cm-1": 414, "symmetry": "B (∥ c)", "relative_intensity": 0, "raman_active": true, "kinetic_energy": "O 93%", "motion": "bends SiO₄ groups"}, {"frequency_cm-1": 418, "symmetry": "A", "relative_intensity": null, "raman_active": true, "kinetic_energy": "O 98%", "motion": "bends SiO₄ groups"}, {"frequency_cm-1": 442, "symmetry": "E (⊥ c)", "relative_intensity": 0, "raman_active": true, "kinetic_energy": "O 87%", "motion": "bends SiO₄ groups"}, {"frequency_cm-1": 493, "symmetry": "B (∥ c)", "relative_intensity": 3, "raman_active": true, "kinetic_energy": "O 66%, Si 32%", "motion": "bends SiO₄ groups"}, {"frequency_cm-1": 497, "symmetry": "A", "relative_intensity": null, "raman_active": true, "kinetic_energy": "O 72%, Si 27%", "motion": "bends SiO₄ groups"}, {"frequency_cm-1": 507, "symmetry": "E (⊥ c)", "relative_intensity": 42, "raman_active": true, "kinetic_energy": "O 70%, Si 29%", "motion": "bends SiO₄ groups"}, {"frequency_cm-1": 520, "symmetry": "A", "relative_intensity": null, "raman_active": true, "kinetic_energy": "O 74%, Si 25%", "motion": "bends SiO₄ groups"}, {"frequency_cm-1": 523, "symmetry": "B (∥ c)", "relative_intensity": 8, "raman_active": true, "kinetic_energy": "O 68%, Si 30%", "motion": "bends SiO₄ groups"}, {"frequency_cm-1": 537, "symmetry": "E (⊥ c)", "relative_intensity": 11, "raman_active": true, "kinetic_energy": "O 74%, Si 25%", "motion": "bends SiO₄ groups"}, {"frequency_cm-1": 547, "symmetry": "A", "relative_intensity": null, "raman_active": true, "kinetic_energy": "O 75%, Si 24%", "motion": "bends SiO₄ groups"}, {"frequency_cm-1": 568, "symmetry": "E (⊥ c)", "relative_intensity": 0, "raman_active": true, "kinetic_energy": "O 86%", "motion": "bends SiO₄ groups"}, {"frequency_cm-1": 570, "symmetry": "B (∥ c)", "relative_intensity": 1, "raman_active": true, "kinetic_energy": "O 89%", "motion": "bends SiO₄ groups"}, {"frequency_cm-1": 858, "symmetry": "A", "relative_intensity": null, "raman_active": true, "kinetic_energy": "O 89%", "motion": "stretches Si–O"}, {"frequency_cm-1": 861, "symmetry": "B (∥ c)", "relative_intensity": 2, "raman_active": true, "kinetic_energy": "O 92%", "motion": "stretches Si–O"}, {"frequency_cm-1": 869, "symmetry": "E (⊥ c)", "relative_intensity": 19, "raman_active": true, "kinetic_energy": "O 91%", "motion": "stretches Si–O"}, {"frequency_cm-1": 903, "symmetry": "E (⊥ c)", "relative_intensity": 62, "raman_active": true, "kinetic_energy": "O 65%, Si 35%", "motion": "stretches Si–O antisymmetrically"}, {"frequency_cm-1": 910, "symmetry": "A", "relative_intensity": null, "raman_active": true, "kinetic_energy": "O 67%, Si 33%", "motion": "stretches Si–O antisymmetrically"}, {"frequency_cm-1": 912, "symmetry": "B (∥ c)", "relative_intensity": 16, "raman_active": true, "kinetic_energy": "O 60%, Si 40%", "motion": "stretches Si–O antisymmetrically"}, {"frequency_cm-1": 926, "symmetry": "A", "relative_intensity": null, "raman_active": true, "kinetic_energy": "O 58%, Si 42%", "motion": "stretches Si–O antisymmetrically"}, {"frequency_cm-1": 933, "symmetry": "B (∥ c)", "relative_intensity": 100, "raman_active": true, "kinetic_energy": "O 58%, Si 42%", "motion": "stretches Si–O antisymmetrically"}, {"frequency_cm-1": 933, "symmetry": "E (⊥ c)", "relative_intensity": 13, "raman_active": true, "kinetic_energy": "O 57%, Si 42%", "motion": "stretches Si–O antisymmetrically"}, {"frequency_cm-1": 967, "symmetry": "E (⊥ c)", "relative_intensity": 57, "raman_active": true, "kinetic_energy": "O 59%, Si 41%", "motion": "stretches Si–O antisymmetrically"}, {"frequency_cm-1": 976, "symmetry": "B (∥ c)", "relative_intensity": 0, "raman_active": true, "kinetic_energy": "O 61%, Si 39%", "motion": "stretches Si–O antisymmetrically"}, {"frequency_cm-1": 978, "symmetry": "A", "relative_intensity": null, "raman_active": true, "kinetic_energy": "O 58%, Si 42%", "motion": "stretches Si–O antisymmetrically"}]}, "ground_state": {"method": "r²SCAN", "program": "our DFT code", "energy_above_hull_meV_per_atom": 0, "magnetic_order_without_4f_moments": "none"}, "notes_on_the_results": {"notes": ["The Born charges, as means over directions and each element's atoms, are 1.12 for Na, 3.69 for Dy, 2.93 for Si, −1.92 for O and −1.40 for F. A line's dipole needn't follow from the mean Born charges, since their principal values run from 2.29 to 3.38 for Si, from −2.93 to −1.19 for O and from −1.64 to −0.92 for F."]}, "run_times": {"this_property": ["Our DFT code, r²SCAN DFPT Γ-point phonons, permittivity and Born charges with their ground state (30 atoms, 24 k-points): 22 min on 16 vCPUs (Intel Xeon)."]}}